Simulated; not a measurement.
{"formula": "RbDyCdBr6", "space_group": "P-31c", "property": "effective masses", "method": {"name": "r²SCAN+rVV10 without spin–orbit coupling or phonons, as the bare bands' conductivity masses, averaged over each edge's carriers at 300 K", "program": "Our DFT code and BoltzTraP2 26.3.1"}, "notes": ["A carrier's mass is the harmonic mean over directions.", "The distance to the next band is the least at one k-point, among the states within 0.1 eV of the edge.", "Real 4f levels, which are left out, can lie within the gap, and then take the place of a band edge.", "Spin–orbit coupling splits a degenerate valence top, and can make the holes' density-of-states mass lighter.", "The remaining notes are on the crystal's structure and ground state.", "Dy is calculated as trivalent, with its 4f electrons held in the core, so their moment and levels are left out. Its PAW file is pslibrary's, regenerated with an added f projector that was set by agreement with VASP.", "The gap in r²SCAN+rVV10 is usually too narrow, but the 4f levels that are left out, above all Pr's and Tb's, can really lie inside a wide gap, and make the real one narrower still."], "caution": "Some of these results are doubtful; see the notes after them.", "structure": {"cell": {"a": 7.207, "c": 14.478}, "sites": [["Rb", "2b", 0, 0, 0], ["Dy", "2c", "1/3", "2/3", 0.25], ["Cd", "2d", "2/3", "1/3", 0.25], ["Br", "12i", -0.0015, 0.3751, 0.1379]], "relaxed_in": "r²SCAN+rVV10", "starting_structure": "a calculated one from the Alexandria database"}, "values": {"electron_mass_mₑ": 0.89, "electron_masses_by_direction_mₑ": {"in the ab plane": 0.63, "along c": 5.0}, "electron_density_of_states_mass_mₑ": 1.0, "effective_density_of_conduction_states_at_300_K_per_cm3": 2.5e+19, "conduction_bottom_at": "Γ", "distance_to_the_next_conduction_band_eV": 0.0, "hole_mass_mₑ": 6.7, "hole_masses_by_direction_mₑ": {"in the ab plane": 4.9, "along c": 25}, "hole_density_of_states_mass_mₑ": 9.1, "effective_density_of_valence_states_at_300_K_per_cm3": 6.9e+20, "valence_top_at": "Γ", "distance_to_the_next_valence_band_eV": 0.0}, "ground_state": {"method": "r²SCAN+rVV10", "program": "our DFT code", "energy_above_hull_meV_per_atom": 31, "magnetic_order_without_4f_moments": "none"}, "notes_on_the_results": {"notes": ["Two bands meet at the valence top, to within 5 meV."], "on_the_method": {"known_error": "We have no test on bands as narrow as its holes', whose masses depend strongly on the functional, and whose real carriers often hop as small polarons."}}, "run_times": {"this_property": ["Our DFT code, r²SCAN+rVV10 single point with band energies, 5 runs (18 atoms, 32 k-points): from 6 s (bands at 17 k-points) to 72 s (bands at 320 k-points) on 16 vCPUs, summing to 2.8 min.", "BoltzTraP2, band interpolation and Boltzmann transport (18 atoms, 16 bands, 117 irreducible k-points): 4 s on 4 vCPUs (AMD EPYC).", "Together these used 45 vCPU-minutes."]}}